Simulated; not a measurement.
{"material": "amorphous Ge₄₂As₁₇Sb₁₀Te₃₁", "nominal_atomic_percent": {"As": 17.0, "Ge": 42.0, "Sb": 10.0, "Te": 31.0}, "how_its_cells_were_made": "A learned potential (a NEP) cooled 6 melts of about 100 atoms (starting temperature 1200 K) at 0.7 K/ps, under 0.3 GPa, and another, PET-MAD, annealed them. VASP, in r²SCAN+rVV10 without spin, then relaxed each glass's atoms and volume at 0 K. The melts were cooled under a load, which was chosen to bring six trial glasses near their measured densities. So fast a quench leaves more disorder than a real glass has, and the composition may really crystallise or unmix.", "cell": "Number 5 of 6. One cell's values scatter about the glass's.", "atoms_in_the_cell": {"As": 16, "Ge": 41, "Sb": 10, "Te": 30}, "structure": {"method": "A learned potential's quench, last relaxed in r²SCAN+rVV10 by our DFT code.", "cubic_cell_side_angstrom": 14.186, "positions_angstrom": {"As": [[7.8, 9.64, 9.09], [10.17, 12.66, 10.54], [3.44, 2.03, 2.52], [10.44, 0.79, 5.72], [9.77, 11.31, 0.14], [2.38, 4.03, 1.55], [0.33, 7.74, 8.04], [11.04, 12.83, 12.81], [13.54, 5.43, 11.13], [9.12, 13.51, 2.57], [12.27, 1.85, 11.96], [9.0, 10.12, 6.89], [7.98, 8.28, 5.57], [1.29, 5.35, 12.6], [7.62, 12.03, 13.41], [11.41, 14.14, 1.83]], "Ge": [[12.87, 7.81, 11.33], [5.05, 3.96, 10.79], [10.8, 2.15, 0.9], [12.51, 4.02, 0.96], [10.04, 1.09, 12.92], [12.65, 8.23, 1.23], [1.75, 8.49, 9.92], [4.41, 8.08, 7.38], [2.28, 6.92, 6.62], [6.68, 11.75, 9.74], [13.31, 11.52, 12.88], [11.11, 5.03, 2.76], [8.51, 3.92, 9.37], [1.57, 10.92, 1.78], [6.72, 3.19, 7.48], [9.59, 9.38, 12.85], [11.69, 9.17, 9.59], [0.03, 10.09, 7.32], [5.61, 10.65, 1.82], [13.98, 2.19, 3.87], [5.54, 10.31, 13.5], [0.29, 2.79, 1.54], [12.07, 4.16, 12.73], [7.72, 7.46, 1.8], [7.88, 13.35, 11.27], [13.8, 12.99, 4.97], [5.43, 3.23, 3.27], [10.7, 3.13, 6.41], [9.68, 10.26, 10.54], [3.43, 9.82, 8.76], [7.89, 6.67, 7.49], [11.36, 7.69, 13.27], [0.03, 1.44, 13.59], [5.67, 9.21, 5.6], [4.31, 9.24, 3.45], [5.99, 13.04, 7.78], [1.65, 2.88, 12.32], [1.83, 13.15, 8.7], [9.3, 3.27, 2.5], [12.23, 0.45, 4.07], [8.82, 1.33, 3.94]], "Sb": [[0.79, 9.17, 12.31], [1.61, 9.18, 3.93], [3.29, 6.5, 11.14], [2.23, 2.24, 4.99], [4.98, 5.49, 4.64], [2.13, 5.1, 4.26], [5.75, 6.45, 8.95], [14.14, 4.22, 8.69], [7.34, 0.06, 0.63], [5.75, 1.28, 10.51]], "Te": [[12.68, 4.39, 4.94], [2.36, 11.26, 6.75], [1.06, 1.95, 9.92], [4.13, 2.36, 12.97], [7.07, 3.87, 1.33], [10.99, 2.8, 8.99], [14.05, 0.16, 7.19], [2.78, 4.9, 8.37], [13.01, 10.88, 1.47], [3.48, 8.33, 13.47], [5.09, 13.2, 1.99], [9.35, 6.38, 9.67], [9.87, 5.54, 13.11], [0.64, 7.07, 2.19], [6.37, 1.42, 4.87], [7.98, 10.0, 2.7], [8.51, 4.59, 5.82], [7.87, 0.72, 8.18], [6.24, 11.82, 5.52], [7.22, 8.18, 13.25], [1.12, 13.3, 13.12], [13.24, 11.3, 9.43], [7.61, 3.22, 11.78], [4.38, 11.09, 10.79], [10.8, 7.6, 3.03], [11.04, 8.37, 7.17], [12.68, 10.66, 5.25], [3.97, 0.48, 7.92], [4.88, 6.97, 2.18], [1.65, 13.15, 3.34]]}}, "density": {"method": "The volume that VASP's r²SCAN+rVV10 gave after the learned potential's quench.", "known_error": "It was about 4% under the measured density in 32 chalcogenide glasses and films.", "g_per_cm3": 5.36}, "thermal_conductivity": {"method": "Calculated by the harmonic theory of Allen and Feldman, in r²SCAN+rVV10 without spin, by our plane-wave PAW DFT code. That relaxed the cell's atoms again at its volume, to 0.003 eV/Å, and found its force constants by perturbation theory, at 300 eV and Γ. They were interpolated to 4×4×4 wavevectors. The long-ranged forces of the Born charges are left out in this cell, where the filled and empty levels at that k-point, which may be a defect's, lie within 0.5 eV, and the levels there are smeared by 0.05 eV. A mode's diffusivity sums its couplings to the others by the heat flux, and we gave that sum's delta function a Gaussian's standard deviation of 0.4 meV, which is four spacings of the lower half of the modes. The modes have Bose–Einstein statistics, and the structure is frozen at every temperature. Anharmonicity, the long free paths of sound waves, any electrons' heat and a film's interfaces are left out.", "known_error": "It usually reads low, and it failed its check on changes. For about 35 chalcogenide glasses and films at room temperature, it gave a median of about 0.75 of the measured value, and 0.6 to 1.15 for eight in ten. Most bulk selenides read about 0.7, as did Ge₂Sb₂Te₅, the best-measured film, while one laboratory's films and two Te-rich glasses mostly read high. It followed the changes among bulk Ge–Ga–Se glasses, but among like tellurides it did worse than assuming none. Other temperatures are unchecked, and many such glasses soften or crystallise below 600 K.", "at_300_k_w_per_m_k": 0.166, "along_x_y_and_z_at_300_k_w_per_m_k": [0.177, 0.164, 0.155], "by_temperature_w_per_m_k": {"100 K": 0.152, "150 K": 0.16, "200 K": 0.163, "250 K": 0.165, "300 K": 0.166, "400 K": 0.166, "500 K": 0.167, "600 K": 0.167}}, "run_times": ["r²SCAN+rVV10 relaxation, perturbation theory and Allen–Feldman sums in our DFT code (97 atoms): 846 s on 16 vCPUs (AMD EPYC)."]}